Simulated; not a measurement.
{"formula": "NaCuPO4", "space_group": "P2_1/c", "property": "band gap", "method": {"name": "HSE06, without phonons or spin–orbit coupling", "program": "dft", "known_error": "In our tests on nine magnetic oxides of copper, HSE06's gap was always wider than the measured one, by 1.4 eV on average."}, "notes": ["Excitations within a partly filled d shell can absorb light far below this gap.", "Coordinates of k are in the reciprocal axes of the conventional cell.", "The remaining notes are on the crystal's structure and ground state.", "r²SCAN can choose the wrong magnetic order, or give one to a crystal that really has none."], "structure": {"cell": {"a": 5.01, "b": 8.874, "c": 7.983, "beta": 120.29}, "sites": [["Na", "4e", 0.1527, 0.1429, 0.696], ["Cu", "2a", 0, 0, 0], ["Cu", "2d", 0.5, 0, 0.5], ["P", "4e", 0.3486, 0.6764, 0.3018], ["O", "4e", 0.075, 0.6247, 0.3242], ["O", "4e", 0.2913, 0.6062, 0.1093], ["O", "4e", 0.3427, 0.6484, 0.7842], ["O", "4e", 0.3319, 0.1345, 0.029]], "relaxed_in": "r²SCAN", "starting_structure": "a measured one from the Crystallography Open Database"}, "values": {"band_gap_eV": 3.74, "gap_type": "indirect", "valence_top_at": "Γ", "conduction_bottom_at": "zone-boundary point k = (0.5, 0.5, −0.5)", "least_direct_gap_eV": 3.81, "least_direct_gap_at": "Γ", "sizes_of_the_largest_moments_within_atomic_spheres_μB": {"Cu": 0.8}}, "ground_state": {"method": "r²SCAN", "program": "dft", "energy_above_hull_meV_per_atom": 0, "band_gap_eV": 1.15, "magnetic_order": "antiferromagnetic"}, "run_times": {"this_property": ["HSE06 single point with band energies (28 atoms, 24 k-points, bands at 6 k-points, spin-polarised): 80 s on 16 vCPUs (AMD EPYC)."]}}